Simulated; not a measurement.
{"formula": "WRu4Al3", "space_group": "I4/mmm", "property": "relaxed structure and formation energy", "method": {"name": "r²SCAN", "program": "dft", "known_error": "On alloys and other crystals with few anions or none in our tests, it missed measured formation enthalpies by 0.05 eV per atom and volumes by 1.5% on average. Its competing phases and elements may have used any of our builds. Put on one zero, their energies agreed within 0.13 meV per atom in nine of ten, but about one magnetic run in fifty ended in another state."}, "notes": ["A learned potential took the relaxation's first steps, and DFT finished it. No distortion of lower symmetry was looked for, except any that an order of spins or orbitals brings, so the crystal may be unstable against one.", "The values with spin–orbit coupling rest on a further run, with no atom moved. All the others leave it out.", "The hull is built from a list of measured and predicted phases of these elements, in the same method. Most of those were relaxed by a learned potential and then loosely by DFT, which in a few left the potential's cell as it was.", "In our tests the cohesive energies of 22 transition metals missed by 0.4 eV per atom on average, and a compound carries its elements' errors in proportion.", "The states at the Fermi level are averaged over about 0.1 eV.", "A label such as Al1 counts that element's sites, in the structure's order.", "The formation energy is relative to bcc W, hcp Ru and fcc Al.", "Our list of phases has no other structure of this formula, so none was compared."], "values": {"formation_energy_eV_per_atom": -0.668, "energy_above_hull_meV_per_atom": 0, "cohesive_energy_eV_per_atom": 6.16, "band_gap_eV": 0.0, "states_at_fermi_level_per_eV_per_atom": 0.26, "unenhanced_sommerfeld_coefficient_mJ_per_K2_per_mol_of_atoms": 0.62, "density_g_per_cm3": 10.16, "volume_Å3_per_atom": 13.66, "magnetic_order": "none", "formation_energy_with_spin_orbit_eV_per_atom": -0.664, "band_gap_with_spin_orbit_eV": 0.0, "states_at_fermi_level_with_spin_orbit_per_eV_per_atom": 0.27, "dimensions_of_bonding": 3, "is_polar": false, "nearest_neighbours_Å": {"Ru–Al": 2.59, "W–Ru": 2.61}, "neighbours": {"W": "8 Ru at 2.61 Å and 6 Al (4 at 3.01 and 2 at 3.04 Å)", "Ru": "6 Al (2 at 2.59, 2 at 2.61 and 2 at 2.62 Å), 2 W at 2.61 Å and 6 Ru (1 at 2.99, 4 at 3.01 and 1 at 3.02 Å)", "Al1": "8 Ru at 2.61 Å, 2 Al at 2.98 Å and 4 W at 3.01 Å", "Al2": "8 Ru (4 at 2.59 and 4 at 2.62 Å), 5 Al (1 at 2.98 and 4 at 3.01 Å) and 1 W at 3.04 Å"}, "lowest_mixture_of_other_formulas": [{"formula": "WRu6Al5", "space_group": "Cmmm", "share_of_atoms": 0.9, "formation_energy_eV_per_atom": -0.689, "structure_is_from": "Alexandria"}, {"formula": "WRu3", "space_group": "P6_3/mmc", "share_of_atoms": 0.067, "formation_energy_eV_per_atom": -0.051, "structure_is_from": "the Materials Project"}, {"formula": "W", "share_of_atoms": 0.033}], "energy_above_that_mixture_meV_per_atom": -45}, "structure": {"cell": {"a": 4.262, "c": 12.036}, "sites": [["W", "2a", 0, 0, 0], ["Ru", "8g", 0, 0.5, 0.1256], ["Al", "2b", 0, 0, 0.5], ["Al", "4e", 0, 0, 0.2524]], "relaxed_in": "r²SCAN", "before_relaxation": {"source": "a guess, made by putting other elements into another crystal's structure, and relaxing or resizing it with learned potentials", "space_group": "I4/mmm", "cell": {"a": 4.271, "c": 12.023}, "sites": [["W", "2a", 0, 0, 0], ["Ru", "8g", 0, 0.5, 0.1245], ["Al", "2b", 0, 0, 0.5], ["Al", "4e", 0, 0, 0.2532]]}}, "notes_on_the_results": {"notes": ["The relaxed crystal is itself among the listed phases, one built by analogy with a form of VRu₄Al₃.", "No lower state came from starting with parallel spins."]}, "run_times": {"relaxation_and_ground_state": ["The learned potential PET-MAD, first guess at the structure, which DFT may not use (8 atoms): 11 s on 4 vCPUs (AMD EPYC).", "r²SCAN single point, 5 runs (8 atoms): from 6 s (256 k-points, light settings) to 12 s (800 k-points) on 4 vCPUs (AMD EPYC), summing to 43 s.", "r²SCAN relaxation (8 atoms, 400 k-points, 5 steps): 13 s on 4 vCPUs (AMD EPYC).", "r²SCAN single point with band energies (8 atoms, 400 k-points, bands at 184 k-points): 16 s on 4 vCPUs (AMD EPYC).", "r²SCAN single point with density of states (8 atoms, 243 k-points, 1,944-point k-mesh for the density of states): 14 s on 4 vCPUs (AMD EPYC).", "r²SCAN+SOC single point with density of states (8 atoms, 243 k-points, 1,944-point k-mesh for the density of states): 18 s on 16 vCPUs (AMD EPYC).", "Together these used 11 vCPU-minutes."]}}